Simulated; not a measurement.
{"formula": "MnMo2Cl10", "space_group": "P-1", "property": "Bader charges", "method": {"name": "r²SCAN+U+rVV10 (U = 1.7 eV on Mn and 2.7 eV on Mo), with Bader's analysis of the density", "program": "our DFT code", "known_error": "In our tests on over 100 crystals, our DFT code's and VASP's mean charges of an element differed by 0.01 e in the median, and by about 0.3 e at most, in perchlorates, where our DFT code's match a calculation with all the electrons."}, "notes": ["Sites are numbered by element in the order of the structure's list, and are given only where an element's atoms differ by 0.05 e or more.", "A Bader charge is not an oxidation state: in a salt it's usually smaller, and in an alloy it also counts how the atoms share the space.", "Our own script averages the atoms' charges, and gives any maximum of the density on a bond between two like atoms of a non-metal or metalloid to those atoms.", "The remaining notes are on the crystal's structure and ground state.", "r²SCAN+U+rVV10 can choose the wrong magnetic order, or give one to a crystal that really has none.", "With a U, an order of the d orbitals can distort a crystal far more than it really does."], "caution": "The crystal's structure or ground state is in some doubt; see the notes after the results.", "values": {"mean_charges_e": {"Mn": 1.51, "Mo": 1.91, "Cl": -0.53}, "charges_of_unlike_sites_e": {"Mn1": 1.45, "Mn2": 1.58, "Mo1": 1.78, "Mo2": 1.74, "Mo3": 2.12, "Mo4": 1.99, "Cl1": -0.53, "Cl2": -0.63, "Cl3": -0.54, "Cl4": -0.55, "Cl5": -0.62, "Cl6": -0.61, "Cl7": -0.62, "Cl8": -0.63, "Cl9": -0.52, "Cl10": -0.53, "Cl11": -0.55, "Cl12": -0.51, "Cl13": -0.55, "Cl14": -0.56, "Cl15": -0.53, "Cl16": -0.51, "Cl17": -0.35, "Cl18": -0.37, "Cl19": -0.47, "Cl20": -0.48}, "mean_basin_volumes_Å3": {"Mn": 10.4, "Mo": 12.8, "Cl": 28.3}}, "structure": {"cell": {"a": 9.444, "b": 11.756, "c": 12.396, "alpha": 78.83, "beta": 71.4, "gamma": 87.04}, "sites": [["Mn", "2i", 0.0846, 0.2509, 0.2274], ["Mn", "2i", 0.094, 0.2512, 0.7217], ["Mo", "2i", 0.0989, 0.7492, 0.9791], ["Mo", "2i", 0.1042, 0.7503, 0.475], ["Mo", "2i", 0.4935, 0.2492, 0.1255], ["Mo", "2i", 0.496, 0.2449, 0.6225], ["Cl", "2i", 0.0855, 0.1337, 0.9051], ["Cl", "2i", 0.0881, 0.1319, 0.4147], ["Cl", "2i", 0.0898, 0.8679, 0.2882], ["Cl", "2i", 0.092, 0.3679, 0.5438], ["Cl", "2i", 0.0938, 0.3697, 0.037], ["Cl", "2i", 0.0974, 0.6257, 0.1613], ["Cl", "2i", 0.0984, 0.6258, 0.6574], ["Cl", "2i", 0.0998, 0.8753, 0.7978], ["Cl", "2i", 0.2921, 0.3626, 0.7257], ["Cl", "2i", 0.3021, 0.631, 0.8707], ["Cl", "2i", 0.3052, 0.8757, 0.4794], ["Cl", "2i", 0.3075, 0.1293, 0.1177], ["Cl", "2i", 0.3081, 0.123, 0.6156], ["Cl", "2i", 0.3079, 0.6298, 0.3677], ["Cl", "2i", 0.3099, 0.8694, 0.9815], ["Cl", "2i", 0.3148, 0.3701, 0.2255], ["Cl", "2i", 0.4919, 0.8613, 0.7082], ["Cl", "2i", 0.4955, 0.6387, 0.0478], ["Cl", "2i", 0.4974, 0.6375, 0.5513], ["Cl", "2i", 0.4968, 0.8631, 0.2012]], "relaxed_in": "r²SCAN+U+rVV10 (U = 1.7 eV on Mn and 2.7 eV on Mo)", "starting_structure": "a guess, made by putting other elements into another crystal's structure, and relaxing or resizing it with learned potentials"}, "ground_state": {"method": "r²SCAN+U+rVV10", "program": "our DFT code", "energy_above_hull_meV_per_atom": 15, "magnetic_order": "ferrimagnetic"}, "notes_on_the_results": {"notes": ["The remaining notes are on the crystal's structure and ground state.", "The crystal's relaxation began in space group C2/c with 26 atoms in the primitive cell, and didn't keep that symmetry.", "A U works against bonds between atoms of Mo or W, and favours moments in their place. In this crystal, atoms of Mo or W have moments, and their polyhedra share edges or faces. Not all such neighbours really bond. But if these do, their moments, their couplings and the gap may be false, and a form with shorter bonds may be more stable.", "The gap in r²SCAN+U+rVV10 may be too narrow, but a U on Mo or W can also open a gap in a crystal that is really a metal."]}, "run_times": {"this_property": ["Our DFT code, r²SCAN+U+rVV10 single point with Bader charges (52 atoms, 96 k-points, spin-polarised): 18 min on 32 vCPUs (Intel Xeon)."]}}